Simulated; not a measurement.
{"formula": "Sc5SiSe4", "space_group": "I4/m", "property": "relaxed structure and formation energy", "method": {"name": "r²SCAN", "program": "dft", "known_error": "On compounds other than oxides and halides in our tests, it missed measured formation enthalpies by 0.06 eV per atom and volumes by 1.6% on average. Its competing phases and elements may have used any of our builds. Put on one zero, their energies agreed within 0.13 meV per atom in nine of ten, but about one magnetic run in fifty ended in another state."}, "notes": ["A learned potential took the relaxation's first steps, and DFT finished it. No distortion of lower symmetry was looked for, except any that an order of spins or orbitals brings, so the crystal may be unstable against one.", "The hull is built from a list of measured and predicted phases of these elements, in the same method. Most of those were relaxed by a learned potential and then loosely by DFT, which in a few left the potential's cell as it was.", "In our tests the cohesive energies of 22 transition metals missed by 0.4 eV per atom on average, and a compound carries its elements' errors in proportion.", "The states at the Fermi level are averaged over about 0.1 eV.", "A label such as Sc1 counts that element's sites, in the structure's order.", "The formation energy is relative to hcp Sc (ferromagnetic in r²SCAN, unlike the real metal; the moments lower that metal by about 40 meV per Sc atom), diamond Si and trigonal Se.", "Our list of phases has no other structure of this formula, so none was compared."], "structure": {"cell": {"a": 8.669, "c": 5.45}, "sites": [["Sc", "2a", 0, 0, 0], ["Sc", "8h", 0.2149, 0.4056, 0], ["Si", "2b", 0, 0, 0.5], ["Se", "8h", 0.0971, 0.6974, 0]], "relaxed_in": "r²SCAN", "before_relaxation": {"source": "a calculated one from the Alexandria database", "space_group": "I4/m", "cell": {"a": 8.691, "c": 5.449}, "sites": [["Sc", "2a", 0, 0, 0], ["Sc", "8h", 0.2142, 0.405, 0], ["Si", "2b", 0, 0, 0.5], ["Se", "8h", 0.0969, 0.6976, 0]]}}, "values": {"formation_energy_eV_per_atom": -1.668, "energy_above_hull_meV_per_atom": 4, "cohesive_energy_eV_per_atom": 5.16, "band_gap_eV": 0.0, "states_at_fermi_level_per_eV_per_atom": 0.48, "unenhanced_sommerfeld_coefficient_mJ_per_K2_per_mol_of_atoms": 1.13, "density_g_per_cm3": 4.61, "volume_Å3_per_atom": 20.48, "magnetic_order": "none", "dimensions_of_bonding": 3, "is_polar": false, "nearest_neighbours_Å": {"Sc–Si": 2.6, "Sc–Se": 2.73}, "neighbours": {"Sc1": "2 Si at 2.72 Å and 4 Se at 2.76 Å", "Sc2": "1 Si at 2.60 Å and 5 Se (3 at 2.73, 1 at 2.78 and 1 at 2.85 Å)", "Si": "6 Sc (4 at 2.60 and 2 at 2.72 Å) [octahedron]", "Se": "6 Sc at 2.73 to 2.85 Å"}, "shortest_distances_of_other_pairs_Å": {"Sc–Sc": 3.68}, "lowest_mixture_of_other_formulas": [{"formula": "Sc6SiSe5", "space_group": "C2/m", "share_of_atoms": 0.6, "formation_energy_eV_per_atom": -1.703, "structure_is_from": "Alexandria"}, {"formula": "Sc4SiSe3", "space_group": "P2/c", "share_of_atoms": 0.4, "formation_energy_eV_per_atom": -1.625, "structure_is_by_analogy": true}], "energy_above_that_mixture_meV_per_atom": 4}, "notes_on_the_results": {"notes": ["Through its 4 Se, Sc1 shares edges with 4 Sc, and corners with 12 Sc (Sc–Se–Sc 87 to 176°). Through its 5 Se, Sc2 shares edges with 8 Sc, and corners with 9 Sc (Sc–Se–Sc 84 to 178°). That count leaves out Si.", "The relaxed crystal is itself among the listed phases, one from Alexandria.", "No lower state came from starting with parallel or opposed spins."]}, "run_times": {"relaxation_and_ground_state": ["The learned potential PET-MAD, first guess at the structure, which DFT may not use (10 atoms): 12 s on 4 vCPUs (Intel Xeon).", "r²SCAN single point, 7 runs (10 atoms): from 8 s (160 k-points, light settings) to 17 s (160 k-points, spin-polarised, light settings) on 4 vCPUs (AMD EPYC), summing to 88 s.", "r²SCAN single point, 6 runs (spin-polarised, light settings): from 8 s (10 atoms, 160 k-points) to 24 s (20 atoms, 96 k-points) on 16 vCPUs (AMD EPYC), summing to 83 s.", "r²SCAN relaxation (10 atoms, 180 k-points, 4 steps): 8 s on 16 vCPUs (AMD EPYC).", "r²SCAN single point with band energies (10 atoms, 256 k-points, bands at 191 k-points): 14 s on 16 vCPUs (AMD EPYC).", "Together these used 35 vCPU-minutes."]}}